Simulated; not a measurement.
{"formula": "Sr2Ir3Al9", "space_group": "C2/c", "property": "Mössbauer parameters", "of": {"nucleus": "193Ir"}, "method": {"name": "r²SCAN", "program": "dft", "known_error": "These runs use's own PAW data, which differ from the ground state's."}, "notes": ["Spin–orbit coupling is left out, which can move the gradients at and beside Ir. In our tests it moved some heavy elements' by next to nothing, and Bi's in Bi₂Se₃ by over half."], "caution": "Some of these results are doubtful; see the notes after them.", "structure": {"cell": {"a": 13.212, "b": 7.572, "c": 10.829, "beta": 114.17}, "sites": [["Sr", "8f", 0.1687, 0.084, 0.249], ["Ir", "4c", 0.25, 0.25, 0], ["Ir", "8f", 0.0853, 0.2443, 0.5005], ["Al", "4e", 0, 0.3761, 0.25], ["Al", "8f", 0.0616, 0.0882, 0.9339], ["Al", "8f", 0.0963, 0.4174, 0.0449], ["Al", "8f", 0.101, 0.3157, 0.7481], ["Al", "8f", 0.2258, 0.4193, 0.4378]], "relaxed_in": "r²SCAN", "starting_structure": "a calculated one from the Alexandria database"}, "values": {"sites": {"Ir1": {"isomer_shift_mm_per_s": 0.45, "quadrupole_splitting_mm_per_s": -0.94, "Vzz_1e21_V_per_m2": -6.05, "asymmetry": 0.13, "Vzz_axis": "at 56° to its shortest bond (to Al)"}, "Ir2": {"isomer_shift_mm_per_s": 0.45, "quadrupole_splitting_mm_per_s": -0.49, "Vzz_1e21_V_per_m2": -3.08, "asymmetry": 0.42, "Vzz_axis": "at 47° to its shortest bond (to Al)"}}, "mean_isomer_shift_mm_per_s": 0.45}, "ground_state": {"method": "r²SCAN", "program": "dft", "energy_above_hull_meV_per_atom": 9, "magnetic_order": "none"}, "notes_on_the_results": {"notes": ["The parameters are for atoms at rest. Velocities are for the γ ray of 73 keV. The splitting has the sign of eQVzz, for the ground level's tabulated quadrupole moment Q of +751 mb (Stone, IAEA, INDC(NDS)-0833, 2021). A site's number counts its element's sites in the structure's order.", "At Ir1, a coarser mesh of k-points changes the quadrupole splitting by 0.10 mm/s.", "At Ir2, a coarser mesh of k-points changes the quadrupole splitting by 0.08 mm/s.", "By Löwdin's projections in the DFT code, Ir1's d orbitals hold 8.17 electrons, and dxy + dx²−y² − (dxz + dyz)/2 − dz² is +0.05, with z along the axis of Vzz; Ir2's d orbitals hold 8.16 electrons, and dxy + dx²−y² − (dxz + dyz)/2 − dz² is +0.03, with z along the axis of Vzz. These counts move charge from anions to cations, so they compare only between sites with like neighbours, and to about 0.03 electron. A positive imbalance makes Vzz more positive, but uneven p orbitals, which aren't counted, often outweigh it.", "The isomer shift is against Ir metal, from the density at the nucleus by a straight line that is fitted to the measured shifts of 7 sites. So few sites make the known error itself unsure, and five of them are complex ions, which we calculated in salts of our own choice.", "The remaining notes are on the crystal's structure and ground state.", "The crystal lies 9 meV per atom above another structure of this formula, one built by analogy with a form of Ca₂Ir₃Al₉, in space group Cmcm."]}, "run_times": {"this_property": ["r²SCAN single point with electric field gradients (28 atoms, 240 k-points): 2.7 min on 4 vCPUs (Intel Xeon).", "r²SCAN single point with electric field gradients on a coarser k-mesh as a check (28 atoms, 98 k-points): 66 s on 4 vCPUs (Intel Xeon).", "r²SCAN single point (28 atoms, 192 k-points): 33 s on 16 vCPUs (AMD EPYC).", "Together these used 24 vCPU-minutes."]}}